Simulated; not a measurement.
{"property": "adsorption energy beyond DFT", "adsorbate": "N", "adsorbate_name": "nitrogen atom", "adsorbate_formula": "N", "surface": "θ-TaN(0001), with a full layer of NH in the places of the next N", "series": ["Adsorption of single atoms on θ-TaN(0001), with a full layer of NH in the places of the next N, changing the element", "Adsorption of NHx on θ-TaN(0001), with a full layer of NH in the places of the next N, changing the number of H", "Adsorption of N on NHx-ended nitrides, changing the nitride"], "definition": "The energy of the slab with one adsorbate, less those of the relaxed clean slab and the free adsorbate, so that a negative one means binding. It has no zero-point, thermal or spin–orbit term.", "slab": "The slab was cut from the bulk crystal, with 7 atomic layers, and Ta outermost on both sides. The lowest 3 are held at the bulk's places. Its cell has 48 Ta, 48 N and 12 H, and one adsorbate on one side, which is 1.12 per nm².", "structures": "A value beyond DFT is from single points on r²SCAN+rVV10's lattice and structures, and not at its own minimum. The structure with the adsorbate is the lowest found in which it stays whole, from poses that learned potentials proposed. It is bonded to 1 N and 3 Ta of the surface. Within the slab 2 Ta–N bonds opened.", "methods": {"RPA": "Exact exchange and the RPA's correlation on PBEsol's orbitals, with PAW, cutoffs of 570 eV for the orbitals and 200 eV for the response, and the DFT code's own corrections for that cutoff and for the mesh. It takes the whole slab, without spin, in a cell 24 Å high, with a shifted 2×2 mesh, and the free adsorbate in a box, spin-polarised, with 3 unpaired electrons. The slab has Fermi–Dirac smearing of 0.1 eV.", "the functionals": "Plane-wave PAW DFT, with a dipole correction and Gaussian smearing of 0.2 eV, extrapolated to none. r²SCAN+rVV10 relaxed the slabs at a cutoff of 570 eV with a shifted 2×2 mesh, and their energies are single points with a shifted 3×3 mesh. rev-vdW-DF2, vdW-DF2 and RPBE each relaxed the lowest structure and its references again, with no search of its own (so a looser form may be lower in it) and with the slab scaled to its own lattice, at 510 eV (570 for vdW-DF2). The free adsorbate is in a box, at Γ with 0.01 eV of smearing. The DFT code's cutoffs are the middle of a smooth edge, and its single points have its search for lower electronic states. The slab's runs have no spin, and that with the adsorbate was tested for a magnetic state."}, "known_errors": {"beyond DFT": "This sort of face and adsorbate is unchecked against measurements. In tests of convergence alone, a finer mesh or a higher response cutoff moved the RPA by 0.01 eV (1%) on average.", "the functionals": "This sort of face wasn't checked against measurements. On others r²SCAN+rVV10 mostly bound small adsorbates too strongly, with mean errors of 23% for atoms, radicals and CO on bare metals, 31% for other molecules there and 41% on bare conducting compounds. Against the RPA on its own structures, on Cu, Ru, Mo and TiN, r²SCAN+rVV10 bound molecules more strongly by 0.42 eV on average (44%, in 38 cases), and atoms and radicals by 0.45 eV (12%, in 17). rev-vdW-DF2 did so by 21% and 13%. In 70 random cases, two searches that were at least as thorough as this one differed by over 0.05 eV in five (by up to 1.2 eV, or about 50%), and in a sixth only one of them found a minimum with the molecule whole. So a lower structure is missed in a few per cent or more. In 25 cases, 1.3 to 2 times the area moved the energy by 0.02 eV on average (1%), and 0.19 at most. On ten metallic faces two more held layers moved CO's and O's energies by 0.06 eV on average (2%), and by 0.13 at most."}, "notes": ["θ-TaN has the structure of WC, and isn't the usual hexagonal phase, ε. Barrier films are mostly cubic or amorphous. The full, ordered layer is an idealised ending."], "adsorption_energy_eV": {"RPA": -3.14, "r²SCAN+rVV10": -3.42, "rev-vdW-DF2": -3.83, "vdW-DF2": -3.43, "RPBE": -3.38}, "agreement": "All the methods agree on the sign.", "structure": {"about": "In Å, from the slab's nearest atom, with z along the outward normal.", "cell_ang": [[10.15, 0.0, 0.0], [-5.075, 8.79, 0.0], [0.0, 0.0, 28.0]], "adsorbate": ["N -0.78 -0.04 -1.05"], "nearest_atoms_of_the_slab": ["N 0.00 0.00 0.00", "H 0.09 -0.97 0.33", "Ta -1.53 -1.51 -2.33", "Ta -1.52 1.44 -2.34", "Ta 1.02 -0.03 -2.24", "N -0.67 -0.03 -3.80", "N -3.22 -1.51 -1.10", "N -3.21 1.44 -1.10", "N -0.67 -2.96 -1.08", "N -0.67 2.89 -1.09", "H -3.18 1.45 -0.09", "H -3.20 -1.50 -0.08", "H -0.65 2.86 -0.08", "N 1.92 -1.56 -1.08", "N 1.92 1.50 -1.10", "H -0.70 -3.03 -0.07", "H 1.84 1.47 -0.09", "H 2.01 -1.56 -0.08", "Ta -4.04 -0.03 -2.33", "Ta 1.01 -2.96 -2.32", "Ta 1.01 2.90 -2.33"]}, "run_times": ["the RPA on PBEsol's orbitals, in the DFT code (109 atoms): 176 s on one H100.", "the RPA on PBEsol's orbitals, in the DFT code (108 atoms): 156 s on one H200.", "the RPA on PBEsol's orbitals, for the free adsorbate, in the DFT code (1 atoms): 12 s on one H200."]}